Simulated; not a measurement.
{"formula": "Ga8BiAs7", "space_group": "F-43m", "property": "Seebeck coefficient against doping and temperature", "of": {"carriers": "holes"}, "method": {"name": "Boltzmann equation at a constant relaxation time, on r²SCAN's bands with spin–orbit coupling", "program": "The DFT code and BoltzTraP2 26.3.1", "known_error": "In our tests on six undoped semimetals at 300 K, it had the wrong sign in four, and missed the measured coefficients by 9 to 177 μV/K. In later tests with the DFT code on ScAs and WSi₂, whose bands overlap by over 1 eV, it had the right signs, and missed their small coefficients by up to 7 μV/K. In our tests on 18 doped crystals with gaps under 1 eV in r²SCAN, it missed 76 measured coefficients by 24 μV/K in the median, and nine in ten by under 100."}, "notes": ["BoltzTraP2 interpolated the bands from 49 k-points that symmetry leaves distinct, and misses further points near the edges by about 2 meV.", "The undoped values hang on the gap, and the coefficient above all on the assumption that electrons and holes have the same relaxation time.", "Each mass is that of one parabolic band with as many holes and the same conductivity or Seebeck coefficient. Those are of the holes alone, and count the undoped crystal's own among them.", "While one sign of carrier conducts, the coefficient depends on how the relaxation time changes with energy, and not on its length. The second set of values has scattering in proportion to the density of states, which in doped crystals missed measurements by more, nearly always falling short, and sometimes had the wrong sign.", "Doping only moves the Fermi level in the static crystal's bands, which is crude at 10²¹ per cm³. Phonon drag and polarons are left out, and whether the crystal can be so doped or so heated isn't calculated.", "The remaining notes are on the crystal's structure and ground state.", "Without spin–orbit coupling, the gap in r²SCAN of a compound of Pb, Bi or Po can be far wider than the real one, as it is in PbTe and Bi₂Te₃.", "With spin–orbit coupling a gap in r²SCAN is usually too narrow, so it needn't be nearer the real one than the gap without."], "caution": "Some of these results are doubtful; see the notes after them.", "values": {"net_doping_per_cm3": [1e+18, 1e+19, 1e+20, 1e+21], "seebeck_coefficient_microvolt_per_K": {"300 K": [11, 188, 77, 27], "600 K": [-39, 136, 140, 50], "900 K": [-51, 46, 179, 69]}, "seebeck_coefficient_with_scattering_by_density_of_states_microvolt_per_K": {"300 K": [-61, -142, 32, 0], "600 K": [-45, -83, -34, 7], "900 K": [-43, -61, -88, 11]}, "conductivity_over_relaxation_time_1e18_per_ohm_m_s": {"300 K": [0.31, 0.74, 6.4, 46], "600 K": [0.98, 1.0, 6.1, 45], "900 K": [2.0, 1.8, 5.9, 43]}, "undoped_seebeck_coefficient_microvolt_per_K": {"300 K": -63, "600 K": -60, "900 K": -60}, "undoped_seebeck_coefficient_with_scattering_by_density_of_states_microvolt_per_K": {"300 K": -35, "600 K": -40, "900 K": -41}, "undoped_conductivity_over_relaxation_time_1e18_per_ohm_m_s": {"300 K": 0.37, "600 K": 1.0, "900 K": 2.0}, "undoped_carriers_of_each_sign_per_cm3": {"300 K": 5.5e+17, "600 K": 2.4e+18, "900 K": 6.2e+18}, "fermi_level_below_the_valence_band_top_eV": {"300 K": [-0.05, 0.01, 0.14, 0.48], "600 K": [-0.11, -0.04, 0.12, 0.47], "900 K": [-0.16, -0.11, 0.08, 0.45]}, "conductivity_mass_in_electron_masses": {"300 K": [0.4, 0.41, 0.44, 0.61], "600 K": [0.43, 0.44, 0.46, 0.63], "900 K": [0.47, 0.47, 0.49, 0.66]}, "seebeck_mass_in_electron_masses": {"300 K": [0.51, 0.52, 0.57, 0.92], "600 K": [0.56, 0.56, 0.61, 0.84], "900 K": [0.61, 0.61, 0.65, 0.79]}, "highest_power_factor_over_relaxation_time_1e10_W_per_m_K2_s": {"300 K": 4.0, "600 K": 13, "900 K": 25}, "doping_at_that_power_factor_per_cm3": {"300 K": 5e+19, "600 K": 5e+20, "900 K": 4e+20}, "seebeck_coefficient_at_that_power_factor_microvolt_per_K": {"300 K": 111, "600 K": 72, "900 K": 109}, "with_a_coefficient_of_at_least_100_microvolt_per_K": {"highest_power_factor_over_relaxation_time_1e10_W_per_m_K2_s": {"600 K": 13}, "doping_at_that_power_factor_per_cm3": {"600 K": 2e+20}, "seebeck_coefficient_at_that_power_factor_microvolt_per_K": {"600 K": 101}}, "gap_of_these_bands_eV": 0.0}, "structure": {"cell": {"a": 11.507}, "sites": [["Ga", "16e", 0.1312, 0.1312, 0.1312], ["Ga", "16e", 0.6246, 0.6246, 0.6246], ["Bi", "4a", 0, 0, 0], ["As", "4b", 0.5, 0.5, 0.5], ["As", "24g", 0.0001, 0.25, 0.25]], "relaxed_in": "r²SCAN", "starting_structure": "an ordered model of a disordered alloy, made by putting other elements into a structure from the Materials Project or the Crystallography Open Database and relaxing it with the learned potential PET-OMat"}, "ground_state": {"method": "r²SCAN", "program": "dft", "energy_above_hull_meV_per_atom": 37, "magnetic_order": "none"}, "notes_on_the_results": {"notes": ["The undoped crystal's own electrons and holes change the coefficient by 10 μV/K or more up to 10¹⁹ per cm³ at 300 K, up to 10¹⁹ at 600 K and up to 10²⁰ at 900 K, and the second set's often at heavier doping and lower temperature too. Those values, of which some even have their sign reversed, hang on the gap, and on giving electrons and holes the same relaxation time. r²SCAN can close a real gap.", "The bands have next to no gap or overlap, against a gap of 0.22 eV without spin–orbit coupling. A narrow gap or an overlap can change much with the method, and these results with it.", "Within 0.3 eV of their top, the valence bands have maxima at Γ (one valley) and at Γ (one valley, 0.05 eV lower).", "The highest power factor is sought among the dopings of 10¹⁷ to 10²¹ per cm³ that give the coefficient the carriers' own sign, and leave the Fermi level within 0.5 eV of the gap. At 600 K its coefficient is under 100 μV/K in size, so the carriers' own conduction of heat would leave a poor thermoelectric."]}, "run_times": {"this_property": ["r²SCAN+SOC single point with band energies, 4 runs (16 atoms, 4×4×4 k-mesh): from 22 s (bands at 7 k-points) to 47 s (bands at 36 k-points) on 16 vCPUs (AMD EPYC), summing to 2.0 min.", "BoltzTraP2, band interpolation and Boltzmann transport (16 atoms, 18 bands, 49 irreducible k-points): 6 s on 4 vCPUs (AMD EPYC).", "BoltzTraP2, band interpolation and search for valleys (16 atoms, 18 bands, 49 irreducible k-points): 5 s on 4 vCPUs (AMD EPYC).", "Together these used 33 vCPU-minutes."]}}